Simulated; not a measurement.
{"formula": "Hf2ZrNi2Rh2As4", "space_group": "Pm", "property": "band gap", "method": {"name": "HSE06, without phonons or spin–orbit coupling", "program": "dft", "known_error": "In our tests HSE06 closed several narrow gaps, of up to 0.3 eV, and an optical one of 0.75 eV. A zero can also be false where the real crystal has a lower symmetry."}, "values": {"band_gap_eV": 0.0}, "structure": {"cell": {"a": 6.459, "b": 3.848, "c": 7.35, "beta": 90.33}, "sites": [["Hf", "1a", 0, 0, 0], ["Hf", "1b", 0.4532, 0.5, 0.5142], ["Zr", "1a", 0.5203, 0, 0.1448], ["Ni", "1a", 0.6059, 0, 0.7702], ["Ni", "1b", 0.3431, 0.5, 0.884], ["Rh", "1a", 0.1423, 0, 0.3881], ["Rh", "1b", 0.8153, 0.5, 0.257], ["As", "1a", 0.2345, 0, 0.712], ["As", "1a", 0.7622, 0, 0.4744], ["As", "1b", 0.218, 0.5, 0.1922], ["As", "1b", 0.7243, 0.5, 0.9167]], "relaxed_in": "r²SCAN", "starting_structure": "a calculated one from the Open Quantum Materials Database"}, "ground_state": {"method": "r²SCAN", "program": "dft", "energy_above_hull_meV_per_atom": 73, "band_gap_eV": 0.0, "band_gap_with_spin_orbit_eV": 0.0, "magnetic_order": "none"}, "run_times": {"this_property": ["HSE06 single point with band energies (11 atoms, 105 k-points, bands at 12 k-points): 78 s on 16 vCPUs (AMD EPYC)."]}}